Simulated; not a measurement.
{"what": "The passage of one Mo atom through monolayer h-BN with a single B vacancy whose 3 rim atoms are replaced by O.", "series": ["Metals through monolayer h-BN with a single B vacancy whose 3 rim atoms are replaced by O (the metal changes)", "Mo through openings in monolayer h-BN (the opening changes)"], "method": "Plane-wave PAW DFT in our DFT code, with a smooth cutoff about 540 eV, Gaussian smearing of 0.01 eV, a dipole correction and a search for lower electronic states at each minimum and top. Structures, and every value that names no other method, are from r²SCAN+rVV10 on Γ alone, at its own lattice constant. The values of HSE06+rVV10, rev-vdW-DF2, RPBE are single points at those structures, and not their own minima or saddles. HSE06's rVV10 has our DFT code's own fitted damping. RPBE has no dispersion. The periodic cell is neutral, with one guest, and the sheet free-standing, with no substrate, metal film or field. Energies are static, with no zero-point or thermal terms, and with collinear spin and no spin–orbit coupling.", "search": "The learned potential PET-MAD-S 1.6 proposed the structures: it dropped the atom on up to ten spots of each face (or of one, where they're alike) and put it at 16 random places in the sheet, all within 2.3 Å of the defect's middle, and relaxed 13 ways through, of which 1 had its minima relaxed in DFT. The minima and tops given here were then relaxed in r²SCAN+rVV10, with every atom free and the cell fixed, the tops by a climbing elastic band. The atom was also dropped into the widest channel in r²SCAN+rVV10 itself. The path is the lowest over all those hops, which may be joined through copies by symmetry. Hops that looked far lower than the highest weren't climbed. No path was tried on which the atom stays behind in place of one of the sheet's, so a lower route may exist.", "lab_check": "The barriers are unchecked, as we found no measured one for a metal's passage through a known opening. Against related measurements, mostly on supported sheets or bulk crystals, r²SCAN+rVV10 missed two of our marks. Taking a top under the free atom's energy plus 0.3 eV as passable, it gave 4 of 5 reported outcomes (3 of them inferred with DFT's help), but not the only one that was blocked, Au at bilayer silica. For K on graphene it gave a binding 46% (0.46 eV) stronger, and a height just over 7% lower, than those on graphite, against marks of 25% and 7%. It met our marks on 6 bond lengths in graphene's holes (1.2% off on average; 4 are EXAFS fits of N-doped carbon powders) and on adatoms' sites and magnetism (5 of 6 right, but not Co's site).", "known_errors": "The search can miss a lower path or minimum. A second one, with other random starts and twice the effort, moved 5 of 58 random cases' barriers by over 0.1 eV: one down by 0.4 eV (53%), and four up by 8 to 14%. Another learned potential led DFT to a barrier over 0.1 eV lower in 2 of 27 (by 4 to 5%), and to such a deeper minimum in 1 of 28 (by 7% of its binding). Cells about twice as large moved 10 barriers by 0.05 eV on average (1.5% of their mean, but 45% of the smallest), and their binding energies by up to 7%, though the cases that depend most on the k-mesh weren't among them. In 4 cases VASP, on the same structures, differed by up to 0.02 eV in the barrier (at most 8%) and up to 0.13 eV in the binding energy (29% of that one).", "definitions": "A minimum counts if the guest has pulled none of the sheet's atoms from its place and lies within 3.1 Å of the defect's axis, or else only where no other was found. A landing is the lowest such one that an atom dropped from that side relaxed into, which can lie within the sheet, or at which the proposed paths stopped at over 0.5 Å from the middle on that side, if the way from there has the same top. A barrier is the path's top over that landing, so it leaves out the energy to get away again afterwards. The binding energy is the free atom's and the empty sheet's, less that of the deepest minimum that counts, which needn't lie on the path. A height is over the sheet's middle plane, as that lies about the atom. The solid metal is bcc Mo.", "empty_sheet": {"cell": "O3B35N33", "unstrained_lattice_constant_A": 2.499, "faces_are_alike": true, "widest_straight_channel_radius_to_the_nuclei_A": 1.54, "buckling_A": 0.01, "cell_moment_muB": {"r²SCAN+rVV10": 0.0, "HSE06+rVV10": 0.0, "rev-vdW-DF2": 0.0, "RPBE": 0.0}, "highest_filled_and_lowest_empty_level_from_the_upper_vacuum_eV": {"r²SCAN+rVV10": [-6.14, -0.83], "HSE06+rVV10": [-6.69, -1.02]}, "about": "This is the lowest form that was found from starts near the plain cut. One whose atoms have hopped to other sites could be lower.", "largest_move_as_the_opening_relaxed_A": 0.1}, "free_atom_moment_muB": {"r²SCAN+rVV10": 6.0, "HSE06+rVV10": 6.0, "rev-vdW-DF2": 6.0, "RPBE": 6.0}, "outcome": "In r²SCAN+rVV10 the cell's moment is 6 μB at the upper landing and 2 at the top, so the barrier assumes that the spin changes freely on the way.", "energies": {"barrier_from_above_eV": {"r²SCAN+rVV10": 3.26, "HSE06+rVV10": 3.38, "rev-vdW-DF2": 2.51, "RPBE": 2.94}, "binding_energy_eV": {"r²SCAN+rVV10": 0.33, "HSE06+rVV10": 0.27, "rev-vdW-DF2": 0.3, "RPBE": -0.19}, "top_over_the_free_atom_eV": {"r²SCAN+rVV10": 2.93, "HSE06+rVV10": 3.11, "rev-vdW-DF2": 2.22, "RPBE": 3.14}, "deepest_minimum_over_the_solid_metal_eV": {"r²SCAN+rVV10": 5.66}, "top_over_the_solid_metal_eV": {"r²SCAN+rVV10": 8.92}, "deepest_minimum_over_an_adatom_on_the_perfect_sheet_eV": {"r²SCAN+rVV10": -0.08, "HSE06+rVV10": -0.04, "rev-vdW-DF2": -0.04, "RPBE": 0.07}, "top_over_an_adatom_on_the_perfect_sheet_eV": {"r²SCAN+rVV10": 3.18, "HSE06+rVV10": 3.34, "rev-vdW-DF2": 2.47, "RPBE": 3.01}}, "agreement": {"barrier_from_above": "The 4 functionals span 0.87 eV (27% of r²SCAN+rVV10's value), and agree on the sign.", "binding_energy": "The 4 functionals span 0.52 eV (158% of r²SCAN+rVV10's value), and differ in sign.", "top_over_the_free_atom": "The 4 functionals span 0.92 eV (31% of r²SCAN+rVV10's value), and agree on the sign."}, "rates": {"about": "log₁₀ of the passages a second of an atom at the upper landing, by Arrhenius's law with an assumed, and not calculated, attempt frequency of 10¹³ per second. It leaves out getting away on the far side, and the atom's leaving by easier ways.", "at_100_C": {"r²SCAN+rVV10": -31.0, "HSE06+rVV10": -32.7, "rev-vdW-DF2": -20.9, "RPBE": -26.7, "spread_in_decades": 11.8}, "at_400_C": {"r²SCAN+rVV10": -11.4, "HSE06+rVV10": -12.3, "rev-vdW-DF2": -5.8, "RPBE": -9.0, "spread_in_decades": 6.5}}, "landing_from_above": {"height_A": 2.54, "nearest_neighbours_A": {"O": [2.96, 2.96, 2.96]}, "guest_hirshfeld_moment_muB": 5.66, "guest_bader_charge_e": 0.08, "largest_move_of_a_sheet_atom_A": 0.02, "cell_moment_muB": {"r²SCAN+rVV10": 6.0, "HSE06+rVV10": 6.0, "rev-vdW-DF2": 6.0, "RPBE": 6.0}, "highest_filled_and_lowest_empty_level_from_the_upper_vacuum_eV": {"r²SCAN+rVV10": [-3.9, -1.47], "HSE06+rVV10": [-4.08, -1.73]}}, "top_of_the_path": {"height_A": 0.82, "nearest_neighbours_A": {"B": [1.92, 2.46, 2.48], "O": [2.02, 2.16, 2.3], "N": [2.19]}, "guest_hirshfeld_moment_muB": 1.69, "guest_bader_charge_e": 1.07, "sheet_bonds_opened": ["B–O from 1.37 to 2.65 Å"], "largest_move_of_a_sheet_atom_A": 1.04, "cell_moment_muB": {"r²SCAN+rVV10": 2.0, "HSE06+rVV10": 2.0, "rev-vdW-DF2": 2.0, "RPBE": 2.0}, "highest_filled_and_lowest_empty_level_from_the_upper_vacuum_eV": {"r²SCAN+rVV10": [-3.5, -2.35], "HSE06+rVV10": [-3.94, -2.08]}, "energy_of_bending_the_sheet_alone_eV": 9.1}, "path": {"about": "From above to below, in r²SCAN+rVV10. Energies count from the landing from above, and the images' include the smearing's entropy.", "steps": [{"minimum_eV": 0.0, "height_A": 2.54, "nearest_neighbours_A": {"O": [2.96, 2.96, 2.96]}}, {"hop": "climbed", "top_eV": 3.26, "images_height_A": [2.54, 1.72, 0.82, -0.22, -0.67, -0.96, -0.55], "images_eV": [0.0, 0.86, 3.26, 2.48, 1.83, 0.74, 1.23], "images_cell_moment_muB": [6.0, 6.0, 2.0, 0.0, 0.0, 2.0, 2.0], "its_dips_relaxed": [{"minimum_eV": 0.74, "height_A": -0.96, "nearest_neighbours_A": {"O": [1.86, 2.24, 2.29], "B": [2.15, 2.15]}}]}, {"minimum_eV": 1.23, "height_A": -0.55, "nearest_neighbours_A": {"O": [2.0, 2.15, 2.22], "B": [2.04, 2.36, 2.47], "N": [2.39]}}, {"hop": "climbed", "top_eV": 1.86, "images_height_A": [-0.55, -0.37, -0.12, 0.26, 0.55], "images_eV": [1.23, 1.32, 1.86, 1.59, 1.23], "images_cell_moment_muB": [2.0, 2.0, 2.0, 2.0, 2.0]}, {"minimum_eV": 1.23, "height_A": 0.55, "nearest_neighbours_A": {"O": [2.0, 2.15, 2.22], "B": [2.04, 2.36, 2.47], "N": [2.39]}}, {"hop": "a copy of another by symmetry", "top_eV": 3.26, "images_height_A": [0.55, 0.96, 0.67, 0.22, -0.82, -1.72, -2.54], "images_eV": [1.23, 0.74, 1.83, 2.48, 3.26, 0.86, 0.0], "images_cell_moment_muB": [2.0, 2.0, 0.0, 0.0, 2.0, 6.0, 6.0], "its_dips_relaxed": [{"minimum_eV": 0.74, "height_A": 0.96, "nearest_neighbours_A": {"O": [1.86, 2.24, 2.29], "B": [2.15, 2.15]}}]}, {"minimum_eV": 0.0, "height_A": -2.54, "nearest_neighbours_A": {"O": [2.96, 2.96, 2.96]}}], "crosses_this_far_from_the_axis_A": 0.7}, "structures": {"about": "Cartesian positions in Å, from r²SCAN+rVV10, of the guest and of 24 of the sheet's atoms about its way.", "cell": [[14.996, 0.0, 0.0], [-7.498, 12.987, 0.0], [0.0, 0.0, 14.0]], "empty": ["O 1.34 -0.77 0.00", "B -1.22 2.17 0.00", "O 0.00 1.54 0.00", "N -1.25 3.62 0.00", "B 2.50 -4.33 0.00", "B 1.27 -2.14 0.00", "N 2.51 -2.89 0.00", "B 2.49 -0.03 0.00", "N 3.76 -0.73 0.00", "B 1.22 2.17 0.00", "N 2.46 1.42 0.00", "N 1.25 3.62 0.00", "B 3.76 -2.17 0.00", "B 3.72 2.15 0.00", "N -3.76 -0.73 0.00", "B -3.76 -2.17 0.00", "N -2.51 -2.89 0.00", "B -2.49 -0.03 0.00", "O -1.34 -0.77 0.00", "B -3.72 2.15 0.00", "N -2.46 1.42 0.00", "B 0.00 -4.30 0.00", "B -1.27 -2.14 0.00", "N 0.00 -2.84 0.00"], "landing_from_above": ["Mo 0.00 0.00 2.54", "O 1.34 -0.77 0.02", "B -1.22 2.18 0.00", "O 0.00 1.54 0.02", "N -1.25 3.62 -0.01", "B 2.50 -4.33 0.00", "B 1.28 -2.15 0.01", "N 2.51 -2.89 0.00", "B 2.50 -0.03 0.01", "N 3.76 -0.73 0.00", "B 1.22 2.18 0.01", "N 2.46 1.42 0.00", "N 1.25 3.62 0.00", "B 3.76 -2.17 0.00", "B 3.73 2.15 0.00", "N -3.76 -0.73 -0.01", "B -3.76 -2.17 0.00", "N -2.51 -2.89 0.00", "B -2.50 -0.03 0.00", "O -1.34 -0.77 0.01", "B -3.73 2.15 0.00", "N -2.46 1.42 0.00", "B 0.00 -4.30 0.00", "B -1.28 -2.15 0.01", "N 0.00 -2.84 0.00"], "top_of_the_path": ["Mo 0.34 -0.71 0.75", "O 1.40 -0.40 -0.94", "B -1.22 2.15 0.10", "O 0.03 1.53 0.33", "N -1.24 3.58 0.07", "B 2.53 -4.35 0.30", "B 1.52 -2.20 1.01", "N 2.61 -2.93 0.51", "B 2.49 0.02 -0.25", "N 3.74 -0.73 -0.05", "B 1.28 2.19 0.17", "N 2.50 1.46 0.11", "N 1.26 3.62 0.12", "B 3.77 -2.17 0.12", "B 3.75 2.17 0.10", "N -3.79 -0.74 -0.28", "B -3.80 -2.19 -0.30", "N -2.57 -2.93 -0.29", "B -2.55 -0.04 -0.29", "O -1.42 -0.82 -0.51", "B -3.73 2.14 -0.04", "N -2.45 1.39 -0.07", "B -0.01 -4.25 0.20", "B -1.34 -2.23 -0.23", "N -0.10 -2.79 0.21"]}, "run_times": ["relaxation with r²SCAN+rVV10 in our DFT code (2 atoms): 4 s on 8 vCPUs (AMD EPYC).", "starting structures, relaxed by the learned potential PET-MAD-S 1.6 (71 atoms): 59 s on 4 vCPUs (AMD EPYC).", "r²SCAN+rVV10 relaxations in our DFT code, with searches for lower electronic states, 11 runs (71 to 72 atoms): 30 to 496 s each on 16 vCPUs (AMD EPYC).", "a search for resting places and paths, by the learned potential PET-MAD-S 1.6 (72 atoms): 1,456 s on 8 vCPUs (AMD EPYC).", "r²SCAN+rVV10 climbing elastic band in our DFT code, with a search for lower electronic states at its top, 2 runs (72 atoms): 403 to 1,855 s each on 16 vCPUs (AMD EPYC).", "single points in our DFT code, with searches for lower electronic states, by r²SCAN+rVV10, rev-vdW-DF2, RPBE, 4 runs (1 to 72 atoms): 38 to 193 s each on 16 vCPUs (AMD EPYC).", "HSE06+rVV10 single point in our DFT code, started from r²SCAN+rVV10's, with searches for lower electronic states, 4 runs (1 to 72 atoms): 14 to 32 s each on one H200.", "single points in our DFT code, with searches for lower electronic states, by r²SCAN+rVV10 (71 atoms): 83 s on 16 vCPUs (AMD EPYC).", "r²SCAN+rVV10 relaxation of the solid metal in our DFT code (1 atoms): 10 s on 8 vCPUs (AMD EPYC)."]}